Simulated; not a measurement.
{"formula": "KCuF3", "space_group": "I4/mcm", "property": "relaxed structure and ground state", "method": {"name": "optB86b-vdW", "program": "VASP 6.6.1", "in_general": "The crystal is relaxed with density functional theory in VASP, a plane-wave PAW code, using optB86b-vdW, a nonlocal van der Waals functional, with spin. DFT starts from a learned potential's guess (PET-MAD or PET-OMat) where that lies near the starting structure, and from the starting structure too where the guess goes far. A few collinear magnetic orders are tried wherever a moment survives, and the relaxation keeps the starting symmetry unless such an order lowers it. All this is at 0 K, for perfectly ordered crystals, without zero-point energy, spin–orbit coupling or a Hubbard U. VASP gives the energies, forces and stresses, and our own optimiser moves the atoms and the cell, with the stress corrected for the finite cutoff."}, "values": {"volume_Å3_per_atom": 13.35, "density_g_per_cm3": 3.97, "formation_energy_eV_per_atom": -2.231, "band_gap_eV": 0.14, "least_direct_gap_eV": 0.21, "magnetic_order": "antiferromagnetic", "net_spin_moment_μB_per_formula_unit": 0.0, "largest_atomic_spin_moment_μB": 0.58}, "structure": {"cell": {"a": 5.815, "c": 7.894}, "sites": [["K", "4a", 0, 0, 0.25], ["Cu", "4d", 0, 0.5, 0], ["F", "4b", 0, 0.5, 0.25], ["F", "8h", 0.2341, 0.7341, 0]], "relaxed_in": "optB86b-vdW", "starting_structure": "a measured one from the Crystallography Open Database", "before_relaxation": {"space_group": "I4/mcm", "cell": {"a": 5.86, "c": 7.853}, "sites": [["K", "4a", 0, 0, 0.25], ["Cu", "4d", 0, 0.5, 0], ["F", "4b", 0, 0.5, 0.25], ["F", "8h", 0.223, 0.723, 0]]}}, "measured": ["Measured at an unlisted temperature: a = 5.860 Å and c = 7.853 Å (Physics and Chemistry of Minerals 23, 141, 1996; COD 9006349). The relaxed volume is 1.0% smaller. In the measured cell, the relaxed fractional coordinates put every atom within 0.10 Å of its measured place."], "notes_on_the_results": {"notes": ["Relaxed KCuF₃: space group I4/mcm, 10 atoms in the primitive cell, 13.35 Å³ per atom, 3.97 g/cm³", "Neighbours: K has 12 F (8 at 2.85 and 4 at 2.91 Å) [KF₁₂ cuboctahedron]. Cu has 6 F (2 at 1.92, 2 at 1.97 and 2 at 2.19 Å) [CuF₆ octahedron, uneven bonds]. F1 has 2 Cu at 1.97 Å (180° apart) and 4 K at 2.91 Å. F2 has 2 Cu at 1.92 and 2.19 Å (180° apart) and 4 K at 2.85 Å. The shortest K–Cu distance is 3.51 Å, K–K 3.95 Å and Cu–Cu 3.95 Å.", "Formation energy: −2.231 eV per atom, from bcc K (space group Im-3m), fcc Cu (space group Fm-3m) and F₂ molecules.", "Magnetism: antiferromagnetic, with no net moment. Spins are opposed in all of the Cu–Cu pairs at 3.95 Å and in none at 4.11 Å. The spins form alternating (001) layers, 3.9 Å apart. In the usual tetragonal axes of the undistorted crystal, they are (110) layers. The pairs that F bridges at over 140° are Cu–F–Cu at 3.95 Å (180°), all opposed; and Cu–F–Cu at 4.11 Å (180°), all parallel. The moments within atomic spheres, whose radii are about 0.4 of each atom's shortest bond and so grow with it, are Cu ±0.58, F2 ±0.07 μB.", "This is the lowest state found from 11 collinear starts. On the structure relaxed from parallel spins, rougher runs with fewer k-points give the states these energies in meV per Cu, by the share of Cu–Cu pairs that are opposed: half at 4.02 Å (0.4 μB on Cu), −11.7; this order (1/3 at 4.02 Å), −6.8; 2/3 at 4.02 Å (0.2 μB on Cu), −6.6; parallel, 0. With each relaxed and with the full k-points, this state lies 29 meV per Cu below parallel spins. The order that is lowest in the list was relaxed too, and ended clearly higher. The list leaves out the state without moments, which lies at +1.4.", "This order ends lower than in the list, after a relaxation that strains the crystal by up to 2.3% and shifts atoms by up to 0.13 Å.", "Band gap (optB86b-vdW): 0.14 eV, indirect. The least direct gap is 0.21 eV. That is in the zone of the magnetic cell, which is twice as large as the crystal's primitive cell and folds its bands."]}, "run_times": {"this_calculation": ["VASP, optB86b-vdW single point, 8 runs (10 atoms, light settings): from 38 s (5×5×5 k-mesh) to 2.5 min (128 k-points, spin-polarised) on 16 vCPUs, summing to 11 min.", "VASP, optB86b-vdW single point, 8 runs (20 atoms, 64 k-points, spin-polarised, light settings): 83 s to 19 min each on 32 vCPUs, summing to 65 min.", "The learned potential PET-OMat, finite-difference Hessian to precondition DFT's relaxation, 11 runs: from 8 s (10 atoms) to 14 s (20 atoms) on 4 vCPUs (AMD EPYC), summing to 1.9 min.", "VASP, optB86b-vdW relaxation, 4 runs (10 atoms): from 3.6 min (7×7×7 k-mesh, spin-polarised, 3 steps) to 30 min (432 k-points, spin-polarised, 3 steps) on 16 vCPUs (AMD EPYC), summing to 63 min.", "VASP, optB86b-vdW relaxation, 7 runs (20 atoms, spin-polarised): from 5.2 min (72 k-points, 3 steps) to 48 min (72 k-points, 9 steps) on 32 vCPUs, summing to 1.7 h.", "VASP, optB86b-vdW single point with band energies (20 atoms, 216 k-points, bands at 148 k-points, spin-polarised): 17 min on 32 vCPUs (AMD EPYC).", "Together these used 120 vCPU-hours."]}}